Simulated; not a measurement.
{"formula": "HgGa4Sb4Te", "space_group": "R3m", "property": "quasiparticle band gap", "method": {"name": "G₀W₀ from HSE06, without phonons or spin–orbit coupling", "program": "dft", "known_error": "In our tests on six crystals whose gaps in r²SCAN are too narrow to start from, G₀W₀ from HSE06 without spin–orbit coupling was 0.1 to 0.5 eV wider than the measured gap."}, "notes": ["Spin–orbit coupling on Hg, Sb and Te can narrow the gap by tenths of an eV or more where their p or d states form a band edge, above all a degenerate one.", "The DFT code gives the quasiparticle levels, and our own scripts extrapolate them in plane waves and k-points and interpolate them onto a denser mesh of k-points."], "values": {"band_gap_eV": 0.64, "gap_type": "direct", "valence_top_at": "Γ", "conduction_bottom_at": "Γ", "least_direct_gap_eV": 0.64, "numerical_error_eV": 0.06, "quasiparticle_weight_at_valence_top": 0.76, "quasiparticle_weight_at_conduction_bottom": 0.77, "gap_between_the_same_states_in_HSE06_eV": 0.58, "gap_between_the_same_states_with_bare_exchange_eV": 5.0, "band_gap_with_spin_orbit_eV": null}, "structure": {"cell": {"a": 4.352, "c": 54.059}, "sites": [["Hg", "3a", 0, 0, 0], ["Ga", "3a", 0, 0, 0.196], ["Ga", "3a", 0, 0, 0.3993], ["Ga", "3a", 0, 0, 0.594], ["Ga", "3a", 0, 0, 0.7976], ["Sb", "3a", 0, 0, 0.0502], ["Sb", "3a", 0, 0, 0.245], ["Sb", "3a", 0, 0, 0.4483], ["Sb", "3a", 0, 0, 0.8466], ["Te", "3a", 0, 0, 0.6425]], "relaxed_in": "r²SCAN+rVV10", "starting_structure": "a calculated one, made by putting other elements into a structure from the Materials Project or the Crystallography Open Database and relaxing it with the learned potential PET-OMat"}, "ground_state": {"method": "r²SCAN+rVV10", "program": "dft", "energy_above_hull_meV_per_atom": 15, "band_gap_eV": 0.21, "band_gap_with_spin_orbit_eV": 0.0, "magnetic_order": "none"}, "notes_on_the_results": {"notes": ["On 49 k-points, with the screening and the empty bands cut off at 100 eV, G₀W₀'s gap is an unconverged 0.78 eV. Extrapolating the mesh, from 25 and 49 points, changes that by −0.01 eV. Extrapolating the basis, by runs with harder PAW files and cutoffs of up to 260 eV on a coarser mesh, and by a remainder that is fitted to higher cutoffs in small cells, changes it by −0.13 eV. The numerical error is about ±0.06 eV, mostly from the basis.", "The gap with spin–orbit coupling isn't given as a value. The coupling leaves r²SCAN with little or no gap. Adding its shifts all the same would leave 0.43 eV, which may be far out."]}, "run_times": {"this_property": ["G₀W₀@HSE06 quasiparticle energies with their ground state, 4 runs (10 atoms): from 40 s (4 k-points, 824 bands, 105 eV screening cutoff) to 2.5 min (4 k-points, 2,915 bands, 260 eV screening cutoff) on 16 vCPUs, summing to 5.5 min.", "G₀W₀@HSE06 quasiparticle energies with their ground state (10 atoms, 49 k-points, 745 bands, 100 eV screening cutoff): 2.0 min on 60 vCPUs (Intel Xeon).", "G₀W₀@HSE06 quasiparticle energies with their ground state (10 atoms, 4 k-points, 745 bands, 100 eV screening cutoff): 28 s on 4 vCPUs (AMD EPYC).", "r²SCAN+rVV10 single point with band energies (10 atoms, 100 k-points, bands at 7 k-points): 6 s on 16 vCPUs (AMD EPYC).", "r²SCAN single point, 2 runs (10 atoms): 8 s (49 k-points) and 14 s (169 k-points) on 4 vCPUs (AMD EPYC).", "r²SCAN single point with band energies, 4 runs (10 atoms, 100 k-points): from 7 s (bands at 1 k-point) to 18 s (bands at 55 k-points) on 4 vCPUs, summing to 54 s.", "r²SCAN+SOC single point with band energies (10 atoms, 64 k-points, with a search for the band edges over many further k-points): 47 s on 16 vCPUs (Intel Xeon).", "r²SCAN+rVV10 single point with band energies (10 atoms, 100 k-points, bands at 1 k-point): 13 s on 4 vCPUs (AMD EPYC).", "Together these used 3.9 vCPU-hours."]}}